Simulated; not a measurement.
{"formula": "Ca2La3Sb3O14", "space_group": "R-3m", "property": "large polarons", "method": {"name": "r²SCAN, by Fröhlich's model and Feynman's solution of it, from the band masses, the Born charges and the vibrations at Γ", "program": "dft", "known_error": "In our tests on six simple semiconductors and halides, the electrons' coupling lay within 20% of the value that follows from measurements in five (listed by Devreese, arXiv:cond-mat/0004497) and was half of it in CuCl (whose measured phonon we took from memory), and holes, edges of d or f bands and compounds of Pb, Bi or Po weren't tested."}, "notes": ["Spin–orbit coupling is left out. Where an edge is made of the levels of Sb, other than s levels, it can change that carrier's mass severalfold, and the other values change with the mass.", "Masses are in electron masses, at the polar phonons' energy from each band edge, and α is the Fröhlich coupling. The model leaves out short-range forces, which can trap a carrier whatever its α.", "Here k is in the reciprocal vectors of the cell that is given.", "The remaining notes are on the crystal's structure and ground state.", "The gap in r²SCAN is typically 20 to 30% too narrow, by our tests."], "structure": {"cell": {"a": 7.602, "c": 18.312}, "sites": [["Ca", "3a", 0, 0, 0], ["Ca", "3b", 0, 0, 0.5], ["La", "9d", 0.5, 0, 0.5], ["Sb", "9e", 0.5, 0, 0], ["O", "6c", 0, 0, 0.1214], ["O", "18h", 0.1328, 0.8672, 0.6814], ["O", "18h", 0.1532, 0.8468, 0.4393]], "relaxed_in": "r²SCAN", "starting_structure": "a guess, made by putting other elements into another crystal's structure, and relaxing or resizing it with learned potentials"}, "values": {"electron_frohlich_coupling": 1.99, "electron_polaron_binding_meV": 124, "electron_polaron_mass_m_e": 0.64, "hole_frohlich_coupling": null, "hole_polaron_binding_meV": null, "hole_polaron_mass_m_e": null, "mean_longitudinal_polar_phonon_meV": 60}, "ground_state": {"method": "r²SCAN", "program": "dft", "energy_above_hull_meV_per_atom": 0, "magnetic_order": "none"}, "notes_on_the_results": {"notes": ["ε∞ is 3.93 and ε₀ is 16.5, and 1/ε∞ − 1/ε₀, as a mean over directions, is 0.193. The longitudinal polar modes that screen most lie between 29 and 89 meV. One mean stands for them only roughly.", "Electrons, at Γ: the conductivity mass is 0.44, and α uses ⟨√m⟩² = 0.44. Summed over the polar modes, α is 1.99, and with a mean phonon of 60 meV the length √(ħ/2mω) is 12.0 Å. The polaron is bound by 124 meV, and its mass is 0.64.", "Holes, at Γ: the conductivity mass is 2.0, and α uses ⟨√m⟩² = 2.1, over 2 bands. Summed over the polar modes, α is 4.34, and with a mean phonon of 60 meV the length √(ħ/2mω) is 5.5 Å. The polaron is bound by 278 meV, and its mass is 6.7. The bands' mixing, which is left out, would make the polaron heavier. By direction and band, the masses run from about 0.86 to 5.5 or more, so one mass stands for them only roughly. So heavy a carrier, with so short a length, may really be a small polaron, which this model doesn't describe. None of these numbers for the holes counts as a value, since in r²SCAN another valley at the zone-boundary point k = (0, 0.5, 1), or a flat stretch of the band, lies within 0.05 eV of their edge, and the model leaves that out."]}, "run_times": {"this_property": ["r²SCAN DFPT Γ-point phonons, permittivity and Born charges with their ground state (22 atoms, 3×3×3 k-mesh, further k-points of its own for the field's response): 44 s on 16 vCPUs (AMD EPYC).", "r²SCAN single point with band energies (22 atoms, 3×3×3 k-mesh, bands at 56 k-points): 12 s on 16 vCPUs (AMD EPYC).", "r²SCAN single point with band energies, 3 runs (22 atoms, 3×3×3 k-mesh, bands at 8 k-points): 12 to 13 s each on 4 vCPUs (AMD EPYC), summing to 38 s.", "Together these used 17 vCPU-minutes."]}}